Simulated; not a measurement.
{"formula": "Ce2S3F", "space_group": "Ibam", "property": "orbital make-up of the electronic states", "method": {"name": "r²SCAN, with Löwdin's projections of the states", "program": "our DFT code", "known_error": "In our tests on 61 crystals, our DFT code and VASP agreed within 0.05 eV on a centre and 1 point on a share nine times in ten, but another choice of orbitals often changes a share by 10 to 60% of itself, and typically moves a centre by 0.1 eV, or by 0.3 for an early metal's d and 0.7 for a metal's p."}, "notes": ["Our DFT code projects the states on free atoms' orbitals, made orthogonal by Löwdin's method, and our own script averages over energy, so counts and shares are approximate.", "A shell's centre is the mean energy of the middle 80% of its filled states, over all its element's atoms, and its marks are the means around their 10% and 90% points. Its count includes its share of the bonds, so a formally empty shell has one too.", "What a shell has below the lowest energy that is counted, as in the 2s bands of N, O and F, is left out, so its count can be short.", "Energies are from the Fermi level, and states are counted down to −12 eV. A shell may have gaps between its marks, so its centre is a mean and needn't be a level. Weight in a distant band can pull a mark far out, and the centre too.", "Densities of states are of both spins, and are converged to about 5%, except beside narrow peaks and in dips. Those at the Fermi level are averaged over about 0.1 eV, so beside a steep edge they take in its tail.", "Most metals' empty p shells aren't projected on, so their neighbours' counts and shares take in part of that weight.", "The d shell of Ce is wide enough to take in part of the neighbours' states, so its weight in the filled states and at the Fermi level can be too high.", "These states are calculated without spin–orbit coupling, which would split Ce 4f.", "The remaining notes are on the crystal's structure and ground state.", "r²SCAN leaves the 4f electron of trivalent Ce at the Fermi level, which can make an insulator a metal. A partly filled 4f shell has several states in r²SCAN, and a calculation can end in one that is up to 0.1 eV per atom above the lowest.", "r²SCAN can give a metal moments that are too large, or that the real one lacks, and can choose the wrong order."], "caution": "The crystal's structure or ground state is in some doubt; see the notes after the results.", "values": {"filled_shells": {"Ce 5d": {"electrons_per_atom": 1.6, "centre_eV": -3.4, "lower_mark_eV": -7.7, "upper_mark_eV": -1.7}, "Ce 4f": {"electrons_per_atom": 1.1, "centre_eV": -0.89, "lower_mark_eV": -2.9, "upper_mark_eV": 0.0}, "S 3p": {"electrons_per_atom": 4.5, "centre_eV": -2.5, "lower_mark_eV": -3.7, "upper_mark_eV": -1.2}, "F 2p": {"electrons_per_atom": 5.5, "centre_eV": -5.19, "lower_mark_eV": -5.7, "upper_mark_eV": -4.4}}, "states_at_the_fermi_level_per_eV_per_atom": 1.65, "mean_states_per_eV_per_atom_in_ranges_from_the_fermi_level": {"−1.5 to 0 eV": 0.5, "−0.3 to 0 eV": 0.56, "0 to 0.3 eV": 0.56, "0 to 1.5 eV": 2.63}, "shares_at_the_fermi_level_percent": {"Ce 4f": 96, "S 3p": 2, "Ce 5d": 1}, "states_at_the_fermi_level_per_eV_per_atom_of_its_element": {"Ce 5d": 0.042, "Ce 4f": 4.77, "S 3p": 0.074, "F 2p": 0.006}}, "structure": {"cell": {"a": 6.436, "b": 12.638, "c": 6.976}, "sites": [["Ce", "8j", 0.2351, 0.13, 0], ["S", "4a", 0, 0, 0.25], ["S", "8g", 0, 0.2659, 0.25], ["F", "4d", 0.5, 0, 0]], "relaxed_in": "r²SCAN", "starting_structure": "a calculated one from the Alexandria database"}, "ground_state": {"method": "r²SCAN", "program": "our DFT code", "energy_above_hull_meV_per_atom": 83, "magnetic_order": "ferromagnetic", "kind_of_order_is_decided_in_this_method": false}, "notes_on_the_results": {"notes": ["Within 1.5 eV of the Fermi level the density of states, per eV and atom and averaged over about 0.1 eV, is highest (7.83) at +1.20 eV. It stays above half of that from +1.02 to +1.38 eV. Unaveraged, it is under 0.002, as in a gap or a very light band, from about −0.62 to −0.07 eV.", "The remaining notes are on the crystal's structure and ground state.", "The magnetic order is undecided, since the lowest states are too close to rank with confidence."]}, "run_times": {"this_property": ["Our DFT code, r²SCAN single point with density of states (12 atoms, 6×6×6 k-mesh, 12×12×12 k-mesh for the density of states, spin-polarised): 3.2 min on 16 vCPUs (Intel Xeon)."]}}